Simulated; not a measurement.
{"formula": "Mn3IrN", "space_group": "Pm-3m", "property": "surface energy and work function", "of": {"face": "(1 1 1)", "terminations": ["half a plane of N, with Mn3Ir at 1.11 Å beneath it as cut", "half a plane of N, with Mn3Ir at 1.15 Å beneath it as cut"]}, "method": {"name": "r²SCAN on a slab", "program": "dft", "known_error": "In our r²SCAN tests on four faces of Fe and Ni, work functions were 0.25 to 1.0 eV too low, and Fe's mean surface energy matched measurement; other magnets' are untested."}, "notes": ["The slab was started in the crystal's magnetic order, and no other was tried at the face.", "The surface stress is rough: in our test on one face of a metal, it went from 0.8 to 1.9 N/m with the mesh and the thickness.", "The moments are sizes, for each element's outermost atoms, however deep those lie. Each is within a sphere whose radius is about 0.4 of its atom's shortest bond, so a change in that bond at the face changes the value by that alone.", "The cut leaves half of one plane on each side, and a face that ends in a whole plane can have very different values.", "The slab's two sides differ, so its energy and stress are their means, and any pair of numbers is in the order of the terminations.", "The slab is bare and stoichiometric. A learned potential (PET-OMat) chose its cut and starting positions, from which r²SCAN relaxed it, with its middle held. A reconstruction may have been missed, and no other thickness was tried.", "The values leave out spin–orbit coupling.", "The remaining notes are on the crystal's structure and ground state.", "r²SCAN can give a metal moments that are too large, or that the real one lacks, and can choose the wrong order.", "r²SCAN's large moments on Mn made several metals' volumes over 5% too large in our tests."], "caution": "The crystal's structure or ground state is in some doubt; see the notes after the results.", "structure": {"cell": {"a": 3.93}, "sites": [["Mn", "3c", 0, 0.5, 0.5], ["Ir", "1a", 0, 0, 0], ["N", "1b", 0.5, 0.5, 0.5]], "relaxed_in": "r²SCAN", "starting_structure": "a measured one from the Crystallography Open Database", "slab": {"atoms": 50, "thickness_A": 11.3, "surface_cell": {"a": 5.59, "b": 9.57, "gamma": 90.0}}}, "values": {"mean_surface_energy_J_per_m2": 2.05, "work_function_eV": [4.91, 4.95], "mean_tensile_surface_stress_averaged_over_directions_N_per_m": 0.9, "outer_atoms_move_out_from_slab_middle_A": [{"N": -0.1}, {"N": -0.11}], "moment_within_spheres_of_topmost_atoms_μB": [{"Mn": {"least": 2.91, "greatest": 3.51}}, {"Mn": {"least": 2.97, "greatest": 3.57}}], "their_moment_within_spheres_in_the_crystal_μB": [{"Mn": 3.09}, {"Mn": 3.09}]}, "ground_state": {"method": "r²SCAN", "program": "dft", "energy_above_hull_meV_per_atom": 2, "magnetic_order": "antiferromagnetic"}, "notes_on_the_results": {"notes": ["The cut breaks 22.4 Mn–Ir (2.71 to 2.84 Å), 22.4 Mn–Mn (2.72 to 2.82 Å) and 11.2 Mn–N (1.94 to 1.98 Å) bonds per nm², for the two new faces together.", "Another cut of this face gives 1.99 J/m², as the mean of its two sides.", "The remaining notes are on the crystal's structure and ground state.", "In its magnetic order, a distortion strains the crystal by up to 1.2% and shifts atoms by up to 0.05 Å, which is averaged out in the structure that is given."]}, "run_times": {"this_property": ["The learned potential PET-OMat, first guess at the structure, which DFT may not use (10 atoms): 12 s on 4 vCPUs (AMD EPYC).", "The learned potential PET-OMat, screening and relaxations of candidate slabs, 3 runs (at most 96 atoms): from 49 s (1 face) to 2.0 min (7 faces) on 16 vCPUs (AMD EPYC), summing to 3.7 min.", "r²SCAN relaxation in a fixed cell, 4 runs (spin-polarised, cell with vacuum): from 37 s (20 atoms, 100 k-points, 6 steps) to 4.6 min (50 atoms, 28 k-points, 7 steps) on 16 vCPUs (AMD EPYC), summing to 14 min.", "r²SCAN single point, 7 runs (spin-polarised): from 17 s (10 atoms, 1,764 k-points) to 4.5 min (50 atoms, 60 k-points, cell with vacuum) on 16 vCPUs (AMD EPYC), summing to 15 min.", "Together these used 8.7 vCPU-hours.", "These runs were for 4 cuts of its faces together."]}}